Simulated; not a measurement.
{"formula": "Hf4SnSi", "space_group": "P4/mcc", "property": "Bader charges", "method": {"name": "r²SCAN, with Bader's analysis of the density", "program": "our DFT code", "known_error": "In our tests on over 100 crystals, our DFT code's and VASP's mean charges of an element differed by 0.01 e in the median, and by about 0.3 e at most, in perchlorates, where our DFT code's match a calculation with all the electrons."}, "notes": ["A Bader charge is not an oxidation state: in a salt it's usually smaller, and in an alloy it also counts how the atoms share the space.", "Our own script averages the atoms' charges, and gives any maximum of the density on a bond between two like atoms of a non-metal or metalloid to those atoms.", "Electrons between the atoms, as in an electride, count as an atom's unless the density has a maximum there.", "The values leave out spin–orbit coupling."], "structure": {"cell": {"a": 6.71, "c": 5.411}, "sites": [["Hf", "8m", 0.1665, 0.3589, 0], ["Sn", "2a", 0, 0, 0.25], ["Si", "2c", 0.5, 0.5, 0.25]], "relaxed_in": "r²SCAN", "starting_structure": "a calculated one from the Alexandria database"}, "values": {"mean_charges_e": {"Hf": 0.81, "Sn": -1.41, "Si": -1.83}, "mean_basin_volumes_Å3": {"Hf": 18.7, "Sn": 25.5, "Si": 21.6}}, "ground_state": {"method": "r²SCAN", "program": "our DFT code", "energy_above_hull_meV_per_atom": 61, "magnetic_order": "none"}, "run_times": {"this_property": ["Our DFT code, r²SCAN single point with Bader charges (12 atoms, 360 k-points): 75 s on 4 vCPUs (Intel Xeon)."]}}